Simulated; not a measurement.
{"fragment": "CHC", "formula": "C2H", "face": "hexagonal MoSi₂(10-11)", "about": "Part of a network of reactions for the thermal atomic layer deposition of MoSi2 on itself. The slab was cut from the crystal at rev-vdW-DF2's lattice (a = 4.612, c = 6.600 Å), and is 6.8 Å thick, with its lowest 45% of atoms held and Si outermost. In rev-vdW-DF2 it had the lowest surface energy, by only 0.7%, of 24 endings of 6 low-index faces that aren't polar, each in its smallest cell, at chemical potentials midway between those of the film's equilibria with its two neighbouring solids. In rev-vdW-DF2's tests of this slab with Cl, CO and an adatom, a finer k-mesh than the energies' moved an energy of adsorption by up to 0.02 eV (1.5%), a wider cell (where the site was the same) by 0.02 eV (1.3%), and more held layers by 0.03 eV (2.0%), where the percentages are of those energies' mean size. The solid MoSi2 of a cycle's reactions is the usual form, against which this one's static energy is +0.028 eV an atom in rev-vdW-DF2. The film is taken to be this form of the crystal, though it may grow in another, or be amorphous.", "method": "Plane-wave PAW DFT. rev-vdW-DF2 made the structures and vibrations, from starts that learned potentials proposed, and r²SCAN+rVV10, optB88-vdW and RPBE are single points on those structures. optB88-vdW is close kin to rev-vdW-DF2, so their agreement shows little, and RPBE has no dispersion, so it binds large fragments too weakly. A star marks what is adsorbed. Each fragment is alone in its cell on a clean face, where a film that grows is crowded and rough. Energies are electronic, with no zero-point energy unless they say so. The slab is Mo18Si42, with its lowest 27 atoms held, in a cell of 1.07 nm² by 22.5 Å, with a dipole correction. Its k-mesh is 2×2 shifted for structures and 3×3 for energies, which are extrapolated from a Gaussian smearing of 0.2 eV. Each energy had a search for lower electronic states. rev-vdW-DF2's also tested for a magnet, and the other methods have spin only where it found one. Free molecules and solids were relaxed in rev-vdW-DF2 too, in cells and meshes of their own, and each method has one cutoff for them and the slab. Atoms count as bonded within 1.22 times the sum of their covalent radii plus 0.1 Å, and hollows of different stacking aren't told apart. Wavenumbers are with the slab held still, so by the reduced mass the stretch of a bond to one of its atoms is too low, by up to about half where that atom is much the lighter.", "search": "The learned potential PET-MAD relaxed 40 starts, which were made by docking it at random sites. It then tried 16 changes to the lowest. Another learned potential relaxed 96 more starts. DFT relaxed 2 of the proposed structures.", "known_errors": ["Against 9 binding energies of H, O and small molecules on Ru, Rh and Ir, derived from measurements, the mean absolute error was 0.33 eV (29% of the mean size) in rev-vdW-DF2, 0.49 (43%) in r²SCAN+rVV10, 0.33 (29%) in optB88-vdW and 0.29 (25%) in RPBE. In rev-vdW-DF2, all of them were too strong. RPBE's error is mostly that of NH₃ and two alkanes, which it binds too weakly or not at all. In rev-vdW-DF2, 7 differences between them of over 0.2 eV (0.61 on average) were 25% off, and 100% had the right sign. So rev-vdW-DF2 missed our pass mark (0.2 eV and 25%, with differences under 50% off and 85% right in sign). Trends between faces are barely tested. No measured case had a halogen, a precursor or a large ligand, or was on Mo or a compound.", "A random 75 early fragments were searched again, about three times as hard and from another seed. In rev-vdW-DF2 that found a state over 0.1 eV lower (3% of a mean formation energy) in 6 of them, by at most 0.8 eV. The larger ones among them had had about 50 to 65 starts on PET-MAD, where later ones have 112."], "formation_energy_eV": {"reaction": "2 CH4(g) → CHC* + 3.5 H2(g)", "rev-vdW-DF2": 2.29, "r²SCAN+rVV10": 2.52, "optB88-vdW": 2.29, "RPBE": 3.09, "range": "0.80 eV, 31% of their mean size (0.23 eV without RPBE)", "signs": "agree"}, "in_rev-vdW-DF2": {"bonded": "C to 1 Mo and 2 Si; C to 1 Mo and 1 Si", "bonds_to_the_slab_Å": {"C1–Si(s)": [1.85, 1.89], "C1–Mo(s)": [2.29], "C2–Si(s)": [1.85], "C2–Mo(s)": [2.37]}, "own_bonds_Å": {"C1–C2": 1.41, "C2–H3": 1.1}, "bader_charge_e": -2.31, "bader_charges_e": {"C1": -1.5, "C2": -0.86, "H3": 0.06}, "work_function_eV": {"clean": 5.07, "with_it": 4.96}, "d_band_centre_of_the_bonded_atoms_when_clean_eV": -0.28, "largest_move_of_a_slab_atom_Å": 0.43, "wavenumbers_cm-1": "321 452 496 596 655 781 1148 1279 3006", "poses_and_their_eV_above_it_on_the_structures_mesh": [["C to 1 Mo and 2 Si; C to 1 Mo and 1 Si", 0.0], ["C to 1 Mo and 2 Si; C to 1 Mo and 1 Si", 0.54]], "structure_Å": "C1 0.00 0.00 0.19; C2 -1.27 0.56 0.43; H3 -1.37 1.40 1.13; Mo(s) -0.47 1.21 -1.70; Si(s) 0.49 -1.26 -1.08; Si(s) 1.58 1.04 0.14; Si(s) -2.73 -0.10 -0.48"}, "run_times": ["a search for a fragment's poses with the learned potential PET-MAD (63 atoms): 101 s on 16 vCPUs (Intel Xeon).", "relaxations with a learned potential, and not DFT (63 atoms): 10 s on one shared H100.", "rev-vdW-DF2 relaxation of a slab, 3 runs (60 to 63 atoms): 35 to 274 s each on 16 vCPUs (Intel Xeon).", "rev-vdW-DF2 single point on a slab, with a search for lower electronic states, 3 runs (60 to 63 atoms): 17 to 336 s each on 16 vCPUs (AMD EPYC, Intel Xeon).", "r²SCAN+rVV10 single point on a slab, with a search for lower electronic states, 2 runs (60 to 63 atoms): 61 to 180 s each on 16 vCPUs (AMD EPYC, Intel Xeon).", "optB88-vdW single point on a slab, with a search for lower electronic states, 2 runs (60 to 63 atoms): 40 to 101 s each on 16 vCPUs (Intel Xeon).", "RPBE single point on a slab, with a search for lower electronic states, 2 runs (60 to 63 atoms): 21 to 34 s each on 16 vCPUs (AMD EPYC, Intel Xeon).", "rev-vdW-DF2 force constants of an adsorbate by finite differences in the DFT code (63 atoms): 516 s on 16 vCPUs (Intel Xeon)."]}